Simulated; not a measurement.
{"formula": "Ni3Cu", "space_group": "Pm-3m", "property": "magnetic moments under pressure", "method": {"name": "r²SCAN, from cells of slightly less and more volume with the shape and atoms relaxed, at 0 K", "program": "dft", "known_error": "In our tests of r²SCAN on three strongly magnetic metals, the net moment's fall with pressure was within 12% of the measured one in two of them, but three times too small in YFe₂, and in 29 crystals whose d ln m/d ln V was 1 or more, another meta-GGA found no magnetic order in half, and typically differed by a factor of two in the rest."}, "notes": ["The remaining notes are on the crystal's structure and ground state.", "r²SCAN can give a metal moments that are too large, or that the real one lacks, and can choose the wrong order."], "caution": "The crystal's structure or ground state is in some doubt; see the notes after the results.", "structure": {"cell": {"a": 3.497}, "sites": [["Ni", "3c", 0, 0.5, 0.5], ["Cu", "1a", 0, 0, 0]], "relaxed_in": "r²SCAN", "starting_structure": "an ordered model of a disordered alloy, made by putting other elements into a structure from the Materials Project or the Crystallography Open Database and relaxing it with the learned potential PET-OMat"}, "values": {"log_moment_slope_with_log_volume": 1.03, "hydrostatic_bulk_modulus_GPa": 206}, "ground_state": {"method": "r²SCAN", "program": "dft", "energy_above_hull_meV_per_atom": 54, "magnetic_order": "ferromagnetic"}, "notes_on_the_results": {"notes": ["With 2% less and more volume (steps of 0.02 in ln V), and the shape and atoms relaxed, in the same magnetic order, the pressure changes by +4.32 and −3.91 GPa, which is a bulk modulus of 206 GPa.", "The integral of the spin density's size, which is 0.53 μB per atom, changes by −2.07% when squeezed and by +2.07% when stretched, so d ln m/d ln V is 1.03. The net moment changes by −0.030 and +0.030 μB per formula unit.", "The remaining notes are on the crystal's structure and ground state.", "Another structure of this formula, one from Alexandria in space group R-3m, lies 28 meV per atom below the crystal."]}, "run_times": {"this_property": ["r²SCAN relaxation in a fixed cell, 3 runs (4 atoms, 5,324 k-points, spin-polarised, 1 step): 7 to 8 s each on 16 vCPUs (AMD EPYC), summing to 22 s."]}}